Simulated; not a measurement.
{"formula": "Ca3YSe4", "space_group": "Cmmm", "property": "orbital make-up of the electronic states", "method": {"name": "r²SCAN+rVV10, with Löwdin's projections of the states", "program": "our DFT code", "known_error": "In our tests on 61 crystals, our DFT code and VASP agreed within 0.05 eV on a centre and 1 point on a share nine times in ten, but another choice of orbitals often changes a share by 10 to 60% of itself, and typically moves a centre by 0.1 eV, or by 0.3 for an early metal's d and 0.7 for a metal's p."}, "notes": ["Our DFT code projects the states on free atoms' orbitals, made orthogonal by Löwdin's method, and our own script averages over energy, so counts and shares are approximate.", "A shell's centre is the mean energy of the middle 80% of its filled states, over all its element's atoms, and its marks are the means around their 10% and 90% points. Its count includes its share of the bonds, so a formally empty shell has one too.", "Energies are from the Fermi level, and states are counted down to −17 eV. A shell may have gaps between its marks, so its centre is a mean and needn't be a level. Weight in a distant band can pull a mark far out, and the centre too.", "Densities of states are of both spins, and are converged to about 5%, except beside narrow peaks and in dips. Those at the Fermi level are averaged over about 0.1 eV, so beside a steep edge they take in its tail.", "The rest of the states lies in shells that aren't named, such as most elements' outer s, or in no orbital, as between the atoms. Most metals' empty p shells aren't projected on, so their neighbours' counts and shares take in part of that weight.", "The empty d shell of Ca is projected on for the shares, and not for the counts.", "The d shells of Ca and Y are wide enough to take in part of the neighbours' states, so their weight in the filled states and at the Fermi level can be too high.", "These states are calculated without spin–orbit coupling, which would split Se 4p."], "values": {"filled_shells": {"Y 4d": {"electrons_per_atom": 2.1, "centre_eV": null, "lower_mark_eV": null, "upper_mark_eV": -0.2}, "Se 4p": {"electrons_per_atom": 5.2, "centre_eV": -4.6, "lower_mark_eV": -5.7, "upper_mark_eV": -3.7}}, "states_at_the_fermi_level_per_eV_per_atom": 0.24, "mean_states_per_eV_per_atom_in_ranges_from_the_fermi_level": {"−1.5 to 0 eV": 0.083, "−0.3 to 0 eV": 0.21, "0 to 0.3 eV": 0.31, "0 to 1.5 eV": 0.44}, "shares_at_the_fermi_level_percent": {"Y 4d": 48, "Ca 3d": 38, "Se 4p": 7, "the rest": 7}, "states_at_the_fermi_level_per_eV_per_atom_of_its_element": {"Ca 3d": 0.25, "Y 4d": 0.92, "Se 4p": 0.035}}, "structure": {"cell": {"a": 8.283, "b": 11.691, "c": 4.126}, "sites": [["Ca", "2a", 0, 0, 0], ["Ca", "4f", 0.25, 0.25, 0.5], ["Y", "2b", 0.5, 0, 0], ["Se", "4h", 0.2536, 0, 0.5], ["Se", "4i", 0, 0.2527, 0]], "relaxed_in": "r²SCAN+rVV10", "starting_structure": "a calculated one from the Alexandria database"}, "ground_state": {"method": "r²SCAN+rVV10", "program": "our DFT code", "energy_above_hull_meV_per_atom": 13, "magnetic_order": "none"}, "notes_on_the_results": {"notes": ["Part of Y 4d lies far down, among the s bands, which pull its lower mark down to −11.6 eV, and can pull its centre too, which comes out at −4.28 eV, so neither is given as a value.", "Within 1.5 eV of the Fermi level the density of states, per eV and atom and averaged over about 0.1 eV, is highest (0.62) at +1.20 eV. Unaveraged, it is under 0.002, as in a gap or a very light band, from about −2.93 to −0.93 eV."]}, "run_times": {"this_property": ["Our DFT code, r²SCAN+rVV10 single point with density of states, 2 runs (8 atoms, 324 k-points, 1,600-point k-mesh for the density of states): 29 to 47 s each on 16 vCPUs (AMD EPYC).", "Of these, the runs added for the analysis of the shells (methods run: r²SCAN+rVV10) used 7.7 vCPU-minutes.", "Of these, the runs added for the analysis of the Fermi level (methods run: r²SCAN+rVV10) used 13 vCPU-minutes.", "A calculation may also rest on runs that weren't added for it."]}}